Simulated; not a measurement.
{"step": "CH3C(CH3)NH* → CH3C(CH3)N* + H*", "face": "TaSi₂(10-12)", "about": "Part of a network of reactions for the thermal atomic layer deposition of TaSi2 on itself. The slab was cut from the crystal at rev-vdW-DF2's lattice (a = 4.800, c = 6.586 Å), and is 7.6 Å thick, with its lowest 52% of atoms held and Si outermost. In rev-vdW-DF2 it had the lowest surface energy of 24 endings of 6 low-index faces that aren't polar, each in its smallest cell, at chemical potentials midway between those of the film's equilibria with its two neighbouring solids. In rev-vdW-DF2's tests of this slab with Cl, CO and an adatom, a finer k-mesh than the energies' moved an energy of adsorption by up to 0.009 eV (0.6%), a wider cell (where the site was the same) by 0.01 eV (0.7%), and more held layers by 0.06 eV (3.8%), where the percentages are of those energies' mean size.", "method": "Plane-wave PAW DFT in our DFT code. rev-vdW-DF2 made the structures and vibrations, from starts that learned potentials proposed, and r²SCAN+rVV10, optB88-vdW and RPBE are single points on those structures. optB88-vdW is close kin to rev-vdW-DF2, so their agreement shows little, and RPBE has no dispersion, so it binds large fragments too weakly. A star marks what is adsorbed. Each fragment is alone in its cell on a clean face, where a film that grows is crowded and rough. Energies are electronic, with no zero-point energy unless they say so. The slab is Ta27Si60, with its lowest 45 atoms held, in a cell of 1.53 nm² by 25 Å, with a dipole correction. Its k-mesh is 2×2 shifted for structures and 3×3 shifted for energies, which are extrapolated from a Gaussian smearing of 0.2 eV. Each energy had a search for lower electronic states. rev-vdW-DF2's also tested for a magnet, and the other methods have spin only where it found one. Wavenumbers are with the slab held still, so by the reduced mass the stretch of a bond to one of its atoms is too low, by up to about half where that atom is much the lighter. Reactants and products are each at their lowest found, and apart, from runs that aren't among those timed here. Free molecules and solids were relaxed in rev-vdW-DF2 too, in cells and meshes of their own, and each method has one cutoff for them and the slab. Atoms count as bonded within 1.22 times the sum of their covalent radii plus 0.1 Å, and hollows of different stacking aren't told apart.", "search": "The learned potential PET-MAD began 18 scans and 40 guesses with the bonds half made, and refined the lowest, which it also tried at 24 other places. Another learned potential climbed from 32 copies of the lowest tops. DFT tried 2 of the lowest paths, and a lower one may exist. Moves between sites and conformers are taken to be faster than the step. One calculator jumped between all these structures, which is the likely cause of any warning on its trajectory's energy.", "known_errors": ["Against 15 barriers of small molecules on Ru, Rh, Ir and NiAl, derived from measurements (three are those of functionals that match molecular beams, one of them RPBE), the mean absolute error was 0.41 eV (46% of the mean size) in rev-vdW-DF2, 0.50 (55%) in r²SCAN+rVV10, 0.35 (39%) in optB88-vdW and 0.16 (18%) in RPBE. On average rev-vdW-DF2 put the 7 from the gas 0.56 eV (77%) too low, the 5 splittings on the surface 0.29 eV (31%) too low and the 3 recombinations 0.28 eV (22%) too high. In rev-vdW-DF2, 29 differences between them of over 0.2 eV (0.87 on average) were 58% off, and 86% had the right sign. So rev-vdW-DF2 missed our pass mark (0.2 eV and 25%, with differences under 50% off and 85% right in sign). RPBE met it. Trends between faces are barely tested. No measured case had a halogen, a precursor or a large ligand, or was on Mo or a silicide.", "A random 162 steps were searched again on PET-MAD alone, about three times as hard and from another seed. In rev-vdW-DF2 its top was over 0.1 eV lower (about 14% of a typical barrier) in 24, and that much higher in 11. Only 10 of the lower ones were converged saddles that lead to the products, and those were at most 0.5 eV lower.", "As a test of the program alone, VASP made r²SCAN+rVV10 single points on the same structures for 1099 steps of smaller fragments without spin. Its barriers differed from our DFT code's by a mean 0.004 eV (0.6% of their mean size), and by at most 0.03."], "outcome": "The top is a saddle that was converged on DFT's forces, with a negative curvature along its mode. DFT relaxations from its two sides gave the structures before and after it. Those could stop at 0.05 eV/Å, so either may be a shelf and no true minimum.", "top_above_the_reactants_eV": {"rev-vdW-DF2": 0.96, "r²SCAN+rVV10": 1.02, "optB88-vdW": 0.99, "RPBE": 1.12, "range": "0.16 eV, 16% of their mean size (0.06 eV without RPBE)"}, "top_above_the_free_molecule_eV": {"rev-vdW-DF2": -0.81, "r²SCAN+rVV10": -0.86, "optB88-vdW": -0.8, "RPBE": 0.53, "range": "1.39 eV, 185% of their mean size (0.06 eV without RPBE)", "signs": "differ, but only by RPBE's"}, "reaction_energy_eV": {"rev-vdW-DF2": -0.29, "r²SCAN+rVV10": -0.4, "optB88-vdW": -0.29, "RPBE": -0.51, "range": "0.22 eV, 59% of their mean size (0.11 eV without RPBE)", "signs": "agree"}, "rates": {"about": "By transition-state theory, at kT/h over the highest in free energy of the top and the two sides, with no tunnelling, diffusion or count of equivalent paths. Where two fragments meet, a constant is per site, and is to be multiplied by both coverages. The adsorbate's atoms vibrate harmonically on a rigid slab, with imaginary modes and those under 50 cm⁻¹ raised to that, which understates the entropy of what is loosely bound.", "°C": [200, 300, 400], "forward": {"rev-vdW-DF2_zero_point_change_to_the_top_eV": -0.21, "rev-vdW-DF2_prefactor_over_the_top_at_300_°C_per_s": "1.5e+13", "log10_rate_constant_per_s": {"rev-vdW-DF2": [5.1, 6.6, 7.6], "r²SCAN+rVV10": [4.5, 6.1, 7.2], "optB88-vdW": [4.8, 6.4, 7.5], "RPBE": [3.4, 5.2, 6.5], "range": [1.7, 1.4, 1.1], "range_without_RPBE": [0.6, 0.5, 0.4]}}, "backward": {"rev-vdW-DF2_zero_point_change_to_the_top_eV": -0.06, "rev-vdW-DF2_prefactor_over_the_top_at_300_°C_per_s": "6.4e+11", "log10_rate_constant_per_s": {"rev-vdW-DF2": [-0.9, 1.4, 2.9], "r²SCAN+rVV10": [-2.7, -0.1, 1.7], "optB88-vdW": [-1.1, 1.2, 2.8], "RPBE": [-4.8, -1.9, 0.2], "range": [3.9, 3.3, 2.7], "range_without_RPBE": [1.8, 1.5, 1.2]}}, "from_the_gas": {"about": "Of an ideal gas that is trapped at every collision, and then either leaves or takes this step, on 15 sites a nm².", "collisions_per_site_and_s_at_10_Pa": [11000.0, 9700.0, 9000.0], "log10_chance_per_collision": {"rev-vdW-DF2": [0.0, 0.0, 0.0], "r²SCAN+rVV10": [0.0, 0.0, 0.0], "optB88-vdW": [0.0, 0.0, 0.0], "RPBE": [-10.0, -9.1, -8.5], "range": [10.0, 9.1, 8.5], "range_without_RPBE": [0.0, 0.0, 0.0]}}}, "in_rev-vdW-DF2": {"apart": {"CH3C(CH3)NH*": "C to 1 Si; N to 1 Si and 1 Ta", "CH3C(CH3)N*": "N to 1 Si and 1 Ta", "H*": "H to 1 Si and 1 Ta"}, "along_the_path": {"before": {"eV_against_the_top_on_the_structures_mesh": -0.86, "parting_N10–H11_Å": 1.03, "bonded": "C to 1 Si; N to 2 Ta"}, "top": {"eV_against_the_top_on_the_structures_mesh": 0.0, "parting_N10–H11_Å": 1.46, "bonded": "C to 1 Si; N to 2 Ta; H to 1 Ta"}, "after": {"eV_against_the_top_on_the_structures_mesh": -0.84, "parting_N10–H11_Å": 2.59, "bonded": "C to 1 Si; N to 1 Si and 2 Ta; H to 1 Si and 1 Ta"}}, "at_the_top": {"bonds_to_the_slab_Å": {"C5–Si(s)": [2.02], "N10–Ta(s)": [2.13, 2.16], "H11–Ta(s)": [1.96]}, "own_bonds_Å": {"C1–C5": 1.52, "C5–C6": 1.52, "C5–N10": 1.45}, "bader_charge_e": -1.3, "bader_charges_e": {"C1": 0.0, "C5": -0.12, "C6": 0.02, "N10": -1.2}, "work_function_eV": {"clean": 4.94, "with_it": 4.51}, "d_band_centre_of_the_bonded_atoms_when_clean_eV": 0.59, "largest_move_of_a_slab_atom_Å": 1.18, "wavenumbers_cm-1": "1307i 138 151 160 182 233 246 277 332 438 498 546 757 812 906 956 964 1054 1145 1160 1337 1356 1393 1403 1407 1425 1429 2902 2911 2968 2972 3009 3014", "structure_Å": "C1 0.00 0.00 1.99; H2 0.54 -0.71 1.35; H3 0.76 0.67 2.45; H4 -0.49 -0.56 2.80; C5 -1.01 0.83 1.22; C6 -1.72 1.76 2.18; H7 -2.54 2.33 1.72; H8 -2.14 1.19 3.02; H9 -1.00 2.49 2.59; N10 -0.49 1.46 0.02; H11 0.66 2.31 0.29; Si(s) -2.24 -0.21 0.00; Ta(s) -1.73 2.31 -1.54; Ta(s) 1.24 1.16 -1.20"}}, "notes": ["No barrier was sought between the gas and its adsorbed state."], "notes_on_the_results": {"doubts": ["The top moves an atom of the slab by 1.18 Å, so it doesn't simply lie on the face as that was cut."]}, "run_times": ["a search for a fragment's poses with the learned potential PET-MAD (98 atoms): 635 s on 16 vCPUs (Intel Xeon).", "a search for a step's saddles with the learned potential PET-MAD (98 atoms): 1,225 s on 16 vCPUs (Intel Xeon).", "rev-vdW-DF2 search for a saddle and its ends in our DFT code, with the learned potential PET-MAD choosing the steps (98 atoms): 875 s on 16 vCPUs (AMD EPYC).", "rev-vdW-DF2 relaxation of a slab in our DFT code (87 atoms): 36 s on 16 vCPUs (AMD EPYC).", "rev-vdW-DF2 single point on a slab in our DFT code, with a search for lower electronic states, 3 runs (87 to 98 atoms): 24 to 1,919 s each on 16 vCPUs (AMD EPYC, Intel Xeon).", "r²SCAN+rVV10 single point on a slab in our DFT code, with a search for lower electronic states, 2 runs (87 to 98 atoms): 135 to 217 s each on 16 vCPUs (AMD EPYC).", "optB88-vdW single point on a slab in our DFT code, with a search for lower electronic states, 2 runs (87 to 98 atoms): 43 to 88 s each on 16 vCPUs (AMD EPYC).", "RPBE single point on a slab in our DFT code, with a search for lower electronic states, 2 runs (87 to 98 atoms): 48 to 67 s each on 16 vCPUs (AMD EPYC).", "searches for saddles and their ends with a learned potential, and not DFT (98 atoms): 8 s on one shared H100.", "rev-vdW-DF2 force constants of an adsorbate by finite differences in our DFT code, 2 runs (98 atoms): 1,057 to 1,300 s each on 16 vCPUs (Intel Xeon)."]}